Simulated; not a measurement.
{"reaction": "SiH3(NHEt) → SiH4 + HN=CHMe", "what": "β-Hydride elimination from NHEt in (ethylamino)silane, in the gas", "ligands": {"NHEt": "ethylamido"}, "about": "Each species is calculated as one uncharged molecule in vacuum, in its lowest form found, whatever its form in a real solid, liquid or vapour. Molecules are chosen to fill series, and some have never been made.", "series": ["β-Hydride elimination from X in SiH3X, in the gas", "β-Hydride elimination from NHEt in Si(NHEt)Z3, in the gas"], "method": {"program": "The DFT code, in Gaussian basis sets, with all electrons and scalar relativity (X2C).", "structures": "Shapes, conformers and spins were searched with the learned potential OrbMol-v2. The lowest few of each spin were then relaxed in PBE0-D3(BJ), which also gave the harmonic vibrations. That used x2c-TZVPPall on C and H, and the energies' basis on other atoms.", "energies": "Single points on those structures, each with a search for lower electronic states, in x2c-TZVPPall (quadruple zeta from K on) with added diffuse functions, and with no counterpoise correction. Open shells are unrestricted, and so is a singlet where that lowers it. Each species has the spin that is lowest in ωB97M-V, which is the main method. ωB97M(2) is a double hybrid.", "CCSD(T)": "On restricted Hartree–Fock orbitals, in x2c-TZVPPall, plus MP2's change on going to x2c-QZVPPall with added diffuse functions. Hf to Hg instead have cc-pwCVTZ-PP and cc-pwCVQZ-PP, with core potentials. The valence is correlated, with any shells just under it, and the rest is frozen. It isn't extrapolated to a complete basis.", "thermal_terms": "An ideal gas at 1 bar, of rigid rotors with PBE0-D3(BJ)'s unscaled harmonic vibrations. The entropy of modes under about 100 cm⁻¹ is damped by Grimme's formula. Only one conformer counts, so entropies and free energies of floppy molecules are rough. All the methods share these terms, and the spin–orbit shift.", "charges_and_bond_orders": "Intrinsic charges and spin populations come from the DFT code's own form of intrinsic atomic orbitals, and bond orders are Wiberg–Mayer indices in similar orbitals.", "spin_orbit_coupling": "Only degenerate radicals' first-order lowering is counted, from their PBE0 orbitals, or for a free atom from the DFT code's built-in PBE atom."}, "check_against_measurements": "This kind of step is unchecked, as the check had no such case. On 16 measured enthalpies of reductive elimination (of H2, CH4, SiH4 or a halogen, mostly from groups 13 and 14), ωB97M-V is off by a mean of 11 kJ/mol (3.7%), and passes the marks that were set beforehand.", "check_of_the_search": "Of 139 random reactions that were searched again, with 2.5 times the effort and other random starts, 0 of 263 species and 2 of 32 saddles came out over 4 kJ/mol lower. The largest fall in a barrier was 41 kJ/mol (13%). The reaction enthalpies moved by a mean of 0.1 kJ/mol (0.04%). That leaves out 1 whose repeat hadn't ended.", "products_less_reactants": {"enthalpy_at_298_K_kJ_per_mol": {"ωB97M-V": 130.3, "PBE0-D3(BJ)": 138.2, "r²SCAN-D4": 130.7, "ωB97M(2)": 130.1, "CCSD(T)": 127.2}, "agreement": "The 5 values agree on its sign. They span 11 kJ/mol, or 8% of ωB97M-V's.", "its_parts_kJ_per_mol": {"ωB97M-V electronic energy": 147.7, "spin–orbit shift": 0.0, "PBE0-D3(BJ) zero-point energy": -20.6, "heating to 298 K": 3.3}, "PBE0-D3(BJ)_entropy_at_298_K_J_per_mol_K": 134, "ωB97M-V_Gibbs_energy_at_1_bar_kJ_per_mol": {"298 K": 91, "500 K": 63, "700 K": 35}, "D3(BJ)_dispersion's_part_of_PBE0's_value_kJ_per_mol": 7.7}, "barrier": {"path": "One step, in the reactant's spin, in which a hydrogen moves from the ligand's β carbon to the centre, through a four-membered ring. No other mechanism was searched, and one may be faster.", "search": "It's the lowest found in 16 tries with the learned potential OrbMol-v2, refined in PBE0-D3(BJ). Only the potential's own saddle, which lies close by, was followed downhill to both sides.", "check_against_measurements": "This reaction counts as unchecked, as the check had too few cases like it. A check on 9 measured activation energies (of β-hydride elimination from alkyls of B, Al and Ga, and of the decay of SiH4, Si2H6 and GeH4) missed its marks, as only 5 gave a saddle in PBE0. With ωB97M-V added for such saddles, 9 of the same cases give one, and ωB97M-V is off by a mean of 10 kJ/mol (6.3%), and most on Si2H6, whose saddle lies under its products. Its changes between like molecules are 83% off, and too few are clear for a verdict.", "from_the_separate_reactants_to_the_saddle_without_tunnelling": {"enthalpy_at_298_K_kJ_per_mol": {"ωB97M-V": 314.2, "PBE0-D3(BJ)": 300.8, "r²SCAN-D4": 290.4, "ωB97M(2)": 321.6, "CCSD(T)": 320.5}, "agreement": "The 5 values agree on its sign. They span 31 kJ/mol, or 10% of ωB97M-V's.", "its_parts_kJ_per_mol": {"ωB97M-V electronic energy": 329.2, "spin–orbit shift": 0.0, "PBE0-D3(BJ) zero-point energy": -13.0, "heating to 298 K": -2.1}, "PBE0-D3(BJ)_entropy_at_298_K_J_per_mol_K": -15, "ωB97M-V_Gibbs_energy_at_1_bar_kJ_per_mol": {"298 K": 319, "500 K": 321, "700 K": 324}, "D3(BJ)_dispersion's_part_of_PBE0's_value_kJ_per_mol": -2.0}, "saddle_in_PBE0-D3(BJ)": {"imaginary_wavenumber_cm⁻¹": 893, "breaking": [{"bond": "C–H", "length_Å": 1.814, "order": 0.23}, {"bond": "Si–N", "length_Å": 1.914, "order": 0.59}], "forming": [{"bond": "Si–H", "length_Å": 1.617, "order": 0.61}], "moving_hydrogen's_intrinsic_charge_e": -0.12, "centre's_intrinsic_charge_e": 0.66, "atoms_Å": "Si 0.000 0.000 0.000; H -1.041 -0.863 -0.684; H -0.133 -0.679 1.360; H 0.371 0.807 -1.223; C 2.082 1.653 2.277; C 1.257 1.634 1.041; N -0.072 1.588 1.067; H 3.142 1.540 2.057; H 1.935 2.601 2.803; H 1.764 0.850 2.946; H 1.692 1.963 0.101; H 1.569 -0.030 0.390; H -0.417 1.354 1.993"}}, "rates": {"method": "Transition-state theory for this one path, with no tunnelling or recrossing. It's capped where the step or its reverse would outrun the collisions of hard spheres 5 Å across. It's the forward rate alone, in the high-pressure limit, so a small molecule at a reactor's pressure can be far slower, and a surface far faster. The rates aren't checked against measurements, and an error of 10 kJ/mol changes one 8-fold at 300 °C. The methods share their entropies, whose error can be tenfold too, and isn't in the spread.", "200 °C": {"log10_of_the_rate_per_s": {"ωB97M-V": -22.4, "PBE0-D3(BJ)": -20.9, "r²SCAN-D4": -19.8, "ωB97M(2)": -23.2, "CCSD(T)": -23.1}, "spread_across_methods_in_powers_of_ten": 3.4, "in_ωB97M-V": {"set_by": "the saddle", "ΔH_kJ_per_mol": 313, "log10_of_the_prefactor_of_exp(−ΔH/RT)_per_s": 12.2}}, "300 °C": {"log10_of_the_rate_per_s": {"ωB97M-V": -16.3, "PBE0-D3(BJ)": -15.0, "r²SCAN-D4": -14.1, "ωB97M(2)": -16.9, "CCSD(T)": -16.8}, "spread_across_methods_in_powers_of_ten": 2.8, "in_ωB97M-V": {"set_by": "the saddle", "ΔH_kJ_per_mol": 313, "log10_of_the_prefactor_of_exp(−ΔH/RT)_per_s": 12.2}}, "400 °C": {"log10_of_the_rate_per_s": {"ωB97M-V": -11.9, "PBE0-D3(BJ)": -10.9, "r²SCAN-D4": -10.1, "ωB97M(2)": -12.5, "CCSD(T)": -12.4}, "spread_across_methods_in_powers_of_ten": 2.4, "in_ωB97M-V": {"set_by": "the saddle", "ΔH_kJ_per_mol": 312, "log10_of_the_prefactor_of_exp(−ΔH/RT)_per_s": 12.3}}}, "species": [{"species": "SiH3(NHEt)", "name": "(ethylamino)silane", "formula": "C2H9NSi", "spin": "singlet", "starts_relaxed": {"by the learned potential": 24, "by DFT, until clearly higher": 3}, "in_PBE0-D3(BJ)": {"bonds_to_the_centre": [{"ligand": "H", "count": 3, "distances_Å": {"Si–H": 1.487}, "bond_order": 0.93, "relaxed_force_constant_N_per_m": 278, "ligand's_intrinsic_charge_e": -0.14}, {"ligand": "NHEt", "count": 1, "distances_Å": {"Si–N": 1.715}, "bond_order": 0.91, "relaxed_force_constant_N_per_m": 406, "ligand's_intrinsic_charge_e": -0.35}], "angles_degrees": {"H–Si–H": [107, 108, 111], "H–Si–N": [107, 109, 115]}, "centre's_charge_e": {"intrinsic": 0.79, "Bader": 2.83}, "dipole_moment_D": 1.26, "highest_filled_level_eV": -6.79, "orbital_gap_eV": 6.56, "zero_point_energy_kJ_per_mol": 282.2, "entropy_at_298_K_J_per_mol_K": 333, "strongest_harmonic_infrared_bands_[cm⁻¹,km/mol]": [[966, 137], [984, 124], [1171, 98], [2161, 178], [2226, 122]], "atoms_Å": "Si 0.000 0.000 0.000; H 0.085 -1.297 -0.721; H -1.171 0.023 0.912; H -0.201 1.056 -1.039; C 3.747 -0.377 1.472; C 2.753 0.095 0.429; N 1.408 0.181 0.963; H 3.781 0.318 2.315; H 4.753 -0.438 1.052; H 3.466 -1.358 1.855; H 3.090 1.053 0.009; H 2.737 -0.614 -0.405; H 1.343 0.750 1.792"}}, {"species": "SiH4", "name": "silane", "formula": "H4Si", "spin": "singlet", "starts_relaxed": {"by the learned potential": 16, "by DFT, until clearly higher": 3}, "in_PBE0-D3(BJ)": {"bonds_to_the_centre": [{"ligand": "H", "count": 4, "distances_Å": {"Si–H": 1.484}, "bond_order": 0.98, "relaxed_force_constant_N_per_m": 286, "ligand's_intrinsic_charge_e": -0.11}], "angles_degrees": {"H–Si–H": [109]}, "centre's_charge_e": {"intrinsic": 0.46, "Bader": 2.68}, "dipole_moment_D": 0.0, "highest_filled_level_eV": -9.85, "orbital_gap_eV": 9.75, "zero_point_energy_kJ_per_mol": 81.3, "entropy_at_298_K_J_per_mol_K": 205, "strongest_harmonic_infrared_bands_[cm⁻¹,km/mol]": [[904, 364], [2238, 315]], "atoms_Å": "Si 0.000 0.000 0.000; H -0.189 -1.051 -1.030; H -1.316 0.583 0.359; H 0.622 -0.597 1.207; H 0.883 1.065 -0.537"}}, {"species": "HN=CHMe", "name": "ethanimine", "formula": "C2H5N", "smiles": "CC=N", "spin": "singlet"}], "run_times": ["search over shapes, conformers and spins, with the learned potential OrbMol-v2, 3 runs (5 to 13 atoms): 9 to 27 s each on 4 vCPUs (AMD EPYC).", "PBE0-D3(BJ) relaxations and vibrations, in the DFT code, 3 runs (5 to 13 atoms): 13 to 80 s each on 4 vCPUs (AMD EPYC).", "single points in four functionals, with PBE0's charges and bond orders, in the DFT code, 4 runs (5 to 13 atoms): 12 to 52 s each on 4 vCPUs (AMD EPYC).", "CCSD(T) in a triple-zeta basis, and MP2 in a quadruple-zeta one, in the DFT code, 2 runs (13 atoms): 21 to 23 s each on 16 vCPUs (AMD EPYC).", "CCSD(T) in a triple-zeta basis, and MP2 in a quadruple-zeta one, in the DFT code (5 atoms): 3 s on 4 vCPUs (AMD EPYC).", "CCSD(T) in a triple-zeta basis, and MP2 in a quadruple-zeta one, in the DFT code (8 atoms): 14 s on 8 vCPUs (AMD EPYC).", "search for the saddle point, with the learned potential OrbMol-v2 (13 atoms): 121 s on 4 vCPUs (AMD EPYC).", "PBE0-D3(BJ) saddle search and vibrations, in the DFT code (13 atoms): 60 s on 4 vCPUs (AMD EPYC)."]}